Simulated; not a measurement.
{"formula": "LiTlF4", "space_group": "I4_1/a", "property": "elastic stiffness", "method": {"name": "r²SCAN, from the stresses under strains of about 1% with the atoms relaxed, at 0 K", "program": "dft", "known_error": "In our tests of r²SCAN on semiconductors and insulators without moments, the bulk modulus was typically 6% from the measured one (167 crystals), and the shear modulus 4%, mostly too high (57)."}, "notes": ["The constants are the independent ones, in Voigt's notation, with x along a and y in the plane of a and b.", "The first three moduli are a polycrystal's, as Hill's means of Reuss's and Voigt's bounds, and they give the sound speeds and the Debye temperature. The hydrostatic bulk modulus is a single crystal's, in the limit of zero pressure. The minimum conductivity is Cahill's estimate of what vibrations alone would carry in the same solid fully disordered, at high temperature, and isn't the crystal's.", "An elastically stable crystal can still have unstable vibrations.", "The values leave out spin–orbit coupling.", "The remaining notes are on the crystal's structure and ground state.", "The gap of a halide in r²SCAN is typically 25 to 35% too narrow, by our tests."], "values": {"bulk_modulus_GPa": 86.9, "shear_modulus_GPa": 24.6, "young_modulus_GPa": 67.5, "poisson_ratio": 0.37, "elastically_stable": true, "elastic_constants_GPa": {"C11": 122, "C12": 62.9, "C13": 65.9, "C33": 154, "C44": 28.4, "C66": 13.9, "C16": 9.5}, "density_g_per_cm3": 6.76, "hydrostatic_bulk_modulus_GPa": 86.3, "bulk_modulus_bounds_GPa": [86.3, 87.5], "shear_modulus_bounds_GPa": [21.6, 27.7], "universal_anisotropy_index": 1.4, "bulk_over_shear_modulus": 3.53, "young_moduli_along_x_y_z_GPa": [68.1, 68.1, 107], "linear_compressibilities_along_x_y_z_per_TPa": [4.44, 4.44, 2.69], "longitudinal_sound_speed_km_per_s": 4.21, "transverse_sound_speed_km_per_s": 1.91, "mean_sound_speed_km_per_s": 2.15, "debye_temperature_K": 282, "minimum_lattice_thermal_conductivity_W_per_m_K": 0.86}, "structure": {"origin_choice": 2, "cell": {"a": 5.149, "c": 10.648}, "sites": [["Li", "4a", 0, 0.25, 0.125], ["Tl", "4b", 0, 0.25, 0.625], ["F", "16f", 0.1682, 0.0263, 0.7932]], "relaxed_in": "r²SCAN", "starting_structure": "a calculated one, made by putting other elements into a structure from the Materials Project or the Crystallography Open Database and relaxing it with the learned potential PET-OMat"}, "ground_state": {"method": "r²SCAN", "program": "dft", "energy_above_hull_meV_per_atom": 0, "magnetic_order": "none"}, "run_times": {"this_property": ["r²SCAN relaxation in a fixed cell for the elastic constants, 4 runs (12 atoms, 128 k-points): from 8 s to 22 s (both of those: 4 steps) on 16 vCPUs (Intel Xeon), summing to 56 s.", "r²SCAN relaxation in a fixed cell for the elastic constants (12 atoms, 128 k-points, 1 step): 8 s on 4 vCPUs (Intel Xeon).", "Together these used 15 vCPU-minutes."]}}